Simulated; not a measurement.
{"formula": "NaBaP3O9", "space_group": "P2_12_12_1", "property": "point defect", "of": {"defect": "Ba on Na's site"}, "method": {"name": "r²SCAN supercell at one k-point, searched from several starting structures in PBEsol, relaxed in VASP, given its energies by single points in our DFT code, corrected for its size, and set against HSE06's band edges", "program": "VASP 6.6.1 for the supercells' structures, with our DFT code for their energies, our DFT code for the band edges and the permittivity, and pydefect 0.10.1 for the correction", "known_error": "This sort of defect wasn't checked systematically, but donors' levels deeper than 0.1 eV were 0.4 eV from measured ones on average, and anion vacancies' 0.6 eV; formation energies were 0.5 eV off for Schottky and Frenkel pairs, nearly all in halides, and a like calculation of neutral oxygen vacancies was 0.8 eV off. All those tests but the oxygen vacancies' had VASP's energies for the supercells, and not our DFT code's. The cells weren't relaxed again in our DFT code, which would usually change the energies only slightly. A capture's relaxation and emission peak are more sensitive to that."}, "notes": ["Charges from +1 to −1 were calculated, in a supercell of 112 atoms whose images lie 11.5 Å apart. There, at one mean-value k-point, away from Γ, VASP relaxed eleven defect structures with PBEsol, and then, with r²SCAN, the best at each charge that the defect held. A relaxation stops, often at its first step in the second functional, once it is predicted to gain under 4 meV more in the first or 8 meV in the second, and that gain is counted. One that runs out of steps may have up to 50 meV left. The size correction (after Kumagai and Oba) uses a static permittivity of 5.9 to 6.4 by axis.", "This Ba has its usual valence at a charge of +1, so at −1 the last electrons may be trapped on the host's atoms beside it. Only the nearest neighbours are listed, so longer bonds may be left out. HSE06 often makes so wide a gap too narrow, by a few tenths of an eV or, in the widest, by over 2 eV, so levels may lie further from one edge or both than is given, and one just inside the true gap may be missed. The edges' error also passes into the formation energies of charged states, and of those with a shallow or localised carrier.", "The remaining notes are on the crystal's structure and ground state.", "The gap in r²SCAN is typically 20 to 30% too narrow, by our tests."], "structure": {"cell": {"a": 5.773, "b": 11.09, "c": 12.32}, "sites": [["Na", "4a", 0.102, 0.0245, 0.3647], ["Ba", "4a", 0.0965, 0.3925, 0.4176], ["P", "4a", 0.09, 0.2996, 0.6854], ["P", "4a", 0.1022, 0.6512, 0.6438], ["P", "4a", 0.115, 0.9121, 0.6292], ["O", "4a", 0.0106, 0.0611, 0.9275], ["O", "4a", 0.0218, 0.999, 0.5481], ["O", "4a", 0.0846, 0.1805, 0.7593], ["O", "4a", 0.0816, 0.4028, 0.7766], ["O", "4a", 0.1062, 0.7785, 0.58], ["O", "4a", 0.1224, 0.8038, 0.8846], ["O", "4a", 0.1576, 0.062, 0.1807], ["O", "4a", 0.169, 0.3741, 0.1943], ["O", "4a", 0.1845, 0.6931, 0.1271]], "relaxed_in": "r²SCAN", "starting_structure": "a measured one from the Crystallography Open Database"}, "values": {"host_band_gap_eV": 7.45, "stable_charges": [1, -1], "transition_levels": [{"charges": "+1/-1", "above_valence_band_eV": 5.24, "below_conduction_band_eV": 2.22}], "formation_energy_with_fermi_level_at_valence_band_top_eV": {"+1": -2.94, "0": 2.76, "-1": 7.53}, "formation_energy_with_fermi_level_in_mid_gap_eV": 0.79, "growth_for_these_energies": {"favours_the_defect": "most", "chemical_potentials_from_elements_at_0_K_eV": {"Ba": -5.35, "Na": -2.49}, "in_equilibrium_with": ["elemental P", "solid BaP₂O₆ from the Materials Project", "solid Ba₂P₂O₇ from the Materials Project"]}, "opposite_growth": {"chemical_potentials_from_elements_at_0_K_eV": {"Ba": -8.76, "Na": -4.05}, "in_equilibrium_with": ["O₂ gas at 1000 K and 1 bar", "solid NaPO₃ from the Materials Project", "solid Ba₂P₆O₁₇ from the Materials Project"], "adds_to_formation_energy_eV": 1.84}, "capture_of_a_carrier": {"charge_before": -1, "captures": "hole", "zero_phonon_line_eV": 4.77, "relaxation_energy_eV": 1.71, "mean_phonon_energy_meV": 69, "huang_rhys_factor": null, "classical_barrier_to_nonradiative_capture_eV": 1.37, "emission_peak_if_radiative_eV": 3.06, "emission_width_at_300_K_eV": 0.87}}, "ground_state": {"method": "r²SCAN", "program": "our DFT code", "energy_above_hull_meV_per_atom": 0, "magnetic_order": "none"}, "notes_on_the_results": {"notes": ["Aligned by the mean electrostatic potential, HSE06's valence-band top lies 0.85 eV below r²SCAN's, and its conduction-band bottom 0.31 eV above r²SCAN's, whose gap is 6.29 eV with the supercell's settings. Unless it is said below, a deep level stays put while those edges move, so its depth changes by that edge's shift.", "The formation energies and levels are from single points in our DFT code with r²SCAN, at the same k-point, on the structures that VASP relaxed: the perfect cell's and the defect's at charges of +1, 0 and −1. The elements' energies are our DFT code's too, as the chemical potentials are. The structures, the spins, the orbitals that decide which states count and the relaxation that follows a capture are VASP's. So are r²SCAN's own gap and band edges above, and the energy by which the perfect crystal traps a carrier, which therefore compares only roughly with the energies here.", "The level (+1/−1) takes more than one electron at once (negative U), and there the charge 0 lies 0.47 eV higher.", "At a charge of +1, it has 7 O at 2.55 to 2.98 Å, where Na had 6 O at 2.32 to 2.55 Å. At a charge of −1, it has 8 O at 2.62 to 3.15 Å and 1 P at 3.15 Å, where Na had 6 O at 2.32 to 2.55 Å, and lies 0.7 Å off the site, and one O atom has moved 1.2 Å off its site.", "At a charge of −1 the defect can capture a hole from the valence-band top, which frees 4.77 eV. The atoms then move, by 5.4 amu^½ Å in mass-weighted distance, and give 1.71 eV to phonons, so the emission peaks at 3.06 eV. Of that relaxation, 0.38 eV is the correction for the cell's size, mostly for the ions' polarisation beyond it. The motion and its forces are only those within the cell. By the forces that set off that motion, the phonons' mean energy is 69 meV, and so the Huang–Rhys factor is 25. That makes the band 0.81 eV wide at half its height in the cold, and 0.87 eV at 300 K. The two states' parabolas cross 1.4 eV up, which is the classical barrier to capture without light. Any error in HSE06's gap passes into these energies. This capture is at the level (0/−1), 4.77 eV above the valence-band top and 2.68 eV below the conduction-band bottom. That isn't among the levels above, since the state at a charge of 0 misses being stable by 0.47 eV where it comes nearest. In that state, with one unpaired electron and 60% of the atoms' spin on one P and one O, it has 8 O at 2.61 to 3.18 Å, where Na had 7 O at 2.32 to 3.37 Å, and lies 0.4 Å off the site, and one O atom has moved 0.8 Å off its site. Stiff modes rule the phonons' mean energy, and far softer ones the atoms' motion, so that Huang–Rhys factor can't be trusted. The hole is taken from its band's edge, though by this method it first traps itself in this crystal, by 1.28 eV, which would lower the zero-phonon line by as much. In our tests in GaN, this method's emission peaks were 0.15 to 0.9 eV too low.", "At a charge of −1 the extra electrons spread widely from each of the search's usual starting structures that settled in PBEsol, whose conduction band lies too low. So four distorted starting structures were relaxed again at a k-point where that band lies 0.64 eV higher. The lowest structure that kept those electrons localised was relaxed in r²SCAN at the usual k-point, and kept them there too.", "O₂ is taken as no richer than at 1000 K and 1 bar, and all else is at 0 K. With the Fermi level less than 2.94 eV above the valence-band top its energy is below zero, so it would form until it had pushed the Fermi level back."]}, "run_times": {"this_property": ["Our DFT code, r²SCAN single point (56 atoms, 12 k-points): 51 s on 4 vCPUs (AMD EPYC).", "Our DFT code, HSE06 single point with band energies (56 atoms, 8 k-points, bands at 2 k-points): 4.3 min on 32 vCPUs (AMD EPYC).", "Our DFT code, r²SCAN single point with band energies (56 atoms, 45 k-points, bands at 4 k-points): 24 s on 16 vCPUs (AMD EPYC).", "Our DFT code, r²SCAN DFPT Γ-point phonons, permittivity and Born charges with their ground state (56 atoms, 12 k-points, further k-points of its own for the field's response): 4.7 min on 16 vCPUs (AMD EPYC).", "pydefect, finite-size charge corrections, 12 runs: 2 to 4 s each on 4 vCPUs (AMD EPYC), summing to 29 s.", "Our DFT code, r²SCAN single point, 4 runs (112 atoms, 1 k-point): from 46 s (charged cell) to 2.1 min on 4 vCPUs (Intel Xeon), summing to 6.2 min.", "Its runs, timed or not, include those on the perfect crystal, and any on an element, but not those behind its hull of competing phases."]}}